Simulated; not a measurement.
{"formula": "FeCoGa2", "space_group": "P4/mmm", "property": "plasma frequency and Fermi velocity", "method": {"name": "r²SCAN", "program": "The DFT code and BoltzTraP2 26.3.1", "known_error": "In our tests on 28 metals, its plasma frequencies missed the measured ones by 13% in the median and were mostly too high, most of all in the magnets Fe and FeSn, at 1.7 and 2.6 times the measured."}, "notes": ["BoltzTraP2 interpolated the bands from 196 irreducible k-points. The sums over the Fermi surface are at 300 K, without spin–orbit coupling. The plasma frequency is Drude's, unscreened. All electrons are taken to have one mean free path λ, which isn't calculated. Correlations that make electrons heavier are left out.", "These are the figures of the magnetic order that is given, and can change much with that order.", "The remaining notes are on the crystal's structure and ground state.", "r²SCAN puts the magnetic metals Cr, Fe and Co too low in energy beside many of their compounds, so one that has been made can seem unstable, most of all where that element is among its competing phases.", "r²SCAN can give a metal moments that are too large, or that the real one lacks, and can choose the wrong order."], "caution": "The crystal's structure or ground state is in some doubt; see the notes after the results.", "values": {"plasma_frequency_eV": 2.83, "rms_fermi_velocity_1e5_m_per_s": 4.05, "resistivity_times_mean_free_path_1e-16_ohm_m2": 25.9, "lowest_plasma_frequency_eV": 2.71, "highest_plasma_frequency_eV": 3.05, "resistivity_times_mean_free_path_along_best_axis_1e-16_ohm_m2": 25.1, "resistivity_times_mean_free_path_along_worst_axis_1e-16_ohm_m2": 26.3}, "structure": {"cell": {"a": 2.786, "c": 6.301}, "sites": [["Fe", "1a", 0, 0, 0], ["Co", "1b", 0, 0, 0.5], ["Ga", "2h", 0.5, 0.5, 0.2623]], "relaxed_in": "r²SCAN", "starting_structure": "a calculated one from the Alexandria database"}, "ground_state": {"method": "r²SCAN", "program": "dft", "energy_above_hull_meV_per_atom": 93, "magnetic_order": "antiferromagnetic", "kind_of_order_is_decided_in_this_method": false}, "notes_on_the_results": {"notes": ["The plasma frequency is 2.71 eV in the ab plane and 3.05 along c, with a root mean square of 2.83. On their own k-mesh, these sums have 0.23 states per eV and atom at the Fermi level.", "The resistivity times λ is 26.3 × 10⁻¹⁶ Ω m² in the ab plane and 25.1 along c, with a harmonic mean of 25.9.", "The remaining notes are on the crystal's structure and ground state.", "Learned potentials relaxed some other structures of this formula and put them higher, and DFT didn't calculate them, so one may still be lower.", "The magnetic order is undecided, since the lowest states are too close to rank with confidence.", "Against the structure on which the magnetic orders were first compared, the lowest one's relaxation strains the crystal by up to 3.3% and shifts atoms by up to 0.05 Å."]}, "run_times": {"this_property": ["r²SCAN single point with band energies, 3 runs (8 atoms, 2,016 k-points, spin-polarised): from 17 s (bands at 84 k-points) to 29 s (bands at 320 k-points) on 16 vCPUs (AMD EPYC), summing to 67 s.", "BoltzTraP2, band interpolation and Boltzmann transport, 2 runs (8 atoms, 12 bands): 4 s (84 irreducible k-points) and 5 s (196 irreducible k-points) on 4 vCPUs (AMD EPYC).", "Together these used 18 vCPU-minutes."]}}